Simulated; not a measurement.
{"formula": "Sr2TiO4", "space_group": "I4/mmm", "property": "spin–orbit splittings at the band edges", "method": {"name": "r²SCAN with spin–orbit coupling", "program": "dft", "known_error": "In our tests on 11 semiconductors with no atom heavier than tellurium, r²SCAN's split-off energies were typically 5% under the measured ones (in Carrier and Wei, arXiv:cond-mat/0403409), while its gaps are usually too narrow, and its spin splittings have had only one test against measurement (Sakano et al., arXiv:1205.3005)."}, "notes": ["The bands, and so the gap, were made self-consistent with spin–orbit coupling, with no atom moved.", "The crystal has an inversion, which with time reversal keeps every level twofold, so no band's spins are split.", "Coordinates of k are in the reciprocal axes of the conventional cell.", "The remaining notes are on the crystal's structure and ground state.", "The gap in r²SCAN is typically 20 to 30% too narrow, by our tests."], "caution": "The crystal's structure or ground state is in some doubt; see the notes after the results.", "values": {"r²SCAN_gap_without_the_coupling_eV": 2.43, "r²SCAN_gap_with_the_coupling_eV": 2.43, "valence_top_at": "zone-boundary point k = (0.5, 0.5, 0)", "conduction_bottom_at": "Γ", "valence_spin_splitting_meV": 0, "valence_spin_splitting_coefficient_α_eV_Å": 0, "conduction_spin_splitting_meV": 0, "conduction_spin_splitting_coefficient_α_eV_Å": 0}, "measured": ["Measured: band gap 3.5 eV (powder, UV-Vis against BaSO4).", "Measured: band gap 3.52 eV (powder, 295 K, diffuse reflectance)."], "structure": {"cell": {"a": 3.889, "c": 12.586}, "sites": [["Sr", "4e", 0, 0, 0.3547], ["Ti", "2a", 0, 0, 0], ["O", "4c", 0, 0.5, 0], ["O", "4e", 0, 0, 0.1578]], "relaxed_in": "r²SCAN", "starting_structure": "a measured one from the Crystallography Open Database"}, "ground_state": {"method": "r²SCAN", "program": "dft", "energy_above_hull_meV_per_atom": 0, "magnetic_order": "none"}, "notes_on_the_results": {"notes": ["Without the coupling, neither edge is a threefold level that lies clear of the other bands, so no split-off energy is given.", "The remaining notes are on the crystal's structure and ground state.", "Learned potentials relaxed some other structures of this formula and put them higher, and DFT didn't calculate them, so one may still be lower."]}, "run_times": {"this_property": ["r²SCAN+SOC single point with band energies (7 atoms, 100 k-points, with a search for the band edges): 16 s on 16 vCPUs (Intel Xeon)."]}}